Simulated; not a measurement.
{"step": "Cu(hfac)* + H* → Cu* + Hhfac*", "abbreviations": {"Hhfac": "hexafluoroacetylacetone (enol), C5H2O2F6", "hfac": "hexafluoroacetylacetonate, C5HO2F6"}, "face": "θ-CuAl₂(101)", "about": "Part of a network of reactions for the thermal atomic layer deposition of CuAl2 on itself. The slab was cut from the crystal at rev-vdW-DF2's lattice (a = 6.044, c = 4.870 Å), and is 6.3 Å thick, with its lowest 42% of atoms held and Al and Cu outermost. In rev-vdW-DF2 its surface energy is 20% above that of the lowest face that was tried, (001), at chemical potentials midway between those of the film's equilibria with its two neighbouring solids. In rev-vdW-DF2's tests of this slab with Cl, CO and an adatom, a finer k-mesh than the energies' moved an energy of adsorption by up to 0.03 eV (2.5%), a wider cell (where the site was the same) by 0.01 eV (1.1%), and more held layers by 0.11 eV (10.4%), where the percentages are of those energies' mean size. By rev-vdW-DF2's static energies this ending would take up more Al even at the film's Al-poor limit, so a lone fragment here binds to a face that would probably be partly covered. The film is taken to be this form of the crystal, though it may grow in another, or be amorphous.", "method": "Plane-wave PAW DFT in our DFT code. rev-vdW-DF2 made the structures and vibrations, from starts that learned potentials proposed, and r²SCAN+rVV10, optB88-vdW and RPBE are single points on those structures. optB88-vdW is close kin to rev-vdW-DF2, so their agreement shows little, and RPBE has no dispersion, so it binds large fragments too weakly. A star marks what is adsorbed. Each fragment is alone in its cell on a clean face, where a film that grows is crowded and rough. Energies are electronic, with no zero-point energy unless they say so. The slab is Al64Cu32, with its lowest 40 atoms held, in a cell of 1.88 nm² by 25 Å, with a dipole correction. Its k-mesh is 2×2 shifted for structures and 2×2 shifted for energies, which are extrapolated from a Gaussian smearing of 0.2 eV. Each energy had a search for lower electronic states. rev-vdW-DF2's also tested for a magnet, and the other methods have spin only where it found one. Wavenumbers are with the slab held still, so by the reduced mass the stretch of a bond to one of its atoms is too low, by up to about half where that atom is much the lighter. Reactants and products are each at their lowest found, and apart, from runs that aren't among those timed here. Atoms count as bonded within 1.22 times the sum of their covalent radii plus 0.1 Å, and hollows of different stacking aren't told apart.", "search": "The learned potential PET-MAD began 64 scans, and refined the lowest, which it also tried at 24 other places. Another learned potential climbed from 32 copies of the lowest tops. A second search began from a low pose of Cu(hfac)* that DFT had relaxed. DFT tried 5 of the lowest paths, and a lower one may exist. Moves between sites and conformers are taken to be faster than the step. One calculator jumped between all these structures, which is the likely cause of any warning on its trajectory's energy.", "known_errors": ["Against 15 barriers of small molecules on Ru, Rh, Ir and NiAl, derived from measurements (three are those of functionals that match molecular beams, one of them RPBE), the mean absolute error was 0.41 eV (46% of the mean size) in rev-vdW-DF2, 0.50 (55%) in r²SCAN+rVV10, 0.35 (39%) in optB88-vdW and 0.16 (18%) in RPBE. On average rev-vdW-DF2 put the 7 from the gas 0.56 eV (77%) too low, the 5 splittings on the surface 0.29 eV (31%) too low and the 3 recombinations 0.28 eV (22%) too high. In rev-vdW-DF2, 29 differences between them of over 0.2 eV (0.87 on average) were 58% off, and 86% had the right sign. So rev-vdW-DF2 missed our pass mark (0.2 eV and 25%, with differences under 50% off and 85% right in sign). RPBE met it. Trends between faces are barely tested. No measured case had a halogen, a precursor or a large ligand, or was on Mo or a silicide.", "In all 26 whole reactions that were checked against tabulated enthalpies (of metal halides, carbonyls and RuO₄), all four methods put the way from the gaseous precursor to the film too far uphill, by a mean 1.6 to 1.9 eV a molecule (47% to 57% of the mean size). Their spread doesn't show this error, and how it's shared among the steps is unknown.", "A random 162 steps were searched again on PET-MAD alone, about three times as hard and from another seed. In rev-vdW-DF2 its top was over 0.1 eV lower (about 14% of a typical barrier) in 24, and that much higher in 11. Only 10 of the lower ones were converged saddles that lead to the products, and those were at most 0.5 eV lower.", "As a test of the program alone, VASP made r²SCAN+rVV10 single points on the same structures for 1099 steps of smaller fragments without spin. Its barriers differed from our DFT code's by a mean 0.004 eV (0.6% of their mean size), and by at most 0.03."], "outcome": "The top is a saddle that was converged on DFT's forces, with a negative curvature along its mode. DFT relaxations from its two sides gave the structures before and after it. Those could stop at 0.05 eV/Å, so either may be a shelf and no true minimum. It's the highest point of a path of several stages, not all of which DFT followed.", "reaction_energy_eV": {"rev-vdW-DF2": 0.51, "r²SCAN+rVV10": 0.58, "optB88-vdW": 0.54, "RPBE": 0.32, "range": "0.26 eV, 53% of their mean size (0.07 eV without RPBE)", "signs": "agree"}, "in_rev-vdW-DF2": {"apart": {"Cu(hfac)*": "Cu to 5 Al and 1 Cu; O to 1 Al (×2); C to 1 Cu", "H*": "H to 1 Al and 1 Cu", "Cu*": "Cu to 5 Al and 1 Cu", "Hhfac*": "O to 1 Al (×2); C to 1 Cu"}, "along_the_path": {"before": {"eV_against_the_top_on_the_structures_mesh": -0.85, "parting_Cu1–C4_Å": 2.33, "forming_O2–H16_Å": 2.57, "bonded": "Cu to 5 Al and 1 Cu; O to 1 Al (×2); C to 1 Al and 1 Cu; H to 2 Al"}, "top": {"eV_against_the_top_on_the_structures_mesh": 0.0, "parting_Cu1–C4_Å": 2.29, "forming_O2–H16_Å": 1.38, "bonded": "Cu to 5 Al and 1 Cu; O to 1 Al (×2); C to 1 Al and 1 Cu; H to 1 Al"}, "after": {"eV_against_the_top_on_the_structures_mesh": -0.75, "parting_Cu1–C4_Å": 2.33, "forming_O2–H16_Å": 0.99, "bonded": "Cu to 5 Al and 1 Cu; O to 1 Al (×2); C to 1 Al and 1 Cu"}}, "at_the_top": {"bonds_to_the_slab_Å": {"Cu1–Al(s)": [2.42, 2.5, 2.55, 2.71, 2.8], "Cu1–Cu(s)": [2.52], "O2–Al(s)": [1.84], "C3–Cu(s)": [2.06], "C3–Al(s)": [2.5], "O7–Al(s)": [1.87], "H16–Al(s)": [2.0]}, "own_bonds_Å": {"O2–C3": 1.46, "Cu1–C4": 2.29, "C3–C4": 1.52, "C4–C6": 1.4, "C6–O7": 1.31, "C6–C8": 1.53, "C8–F9": 1.35, "C8–F10": 1.36, "C8–F11": 1.35, "C3–C12": 1.52, "C12–F13": 1.36, "C12–F14": 1.36, "C12–F15": 1.36}, "bader_charge_e": -3.17, "bader_charges_e": {"Cu1": -0.8, "O2": -1.17, "C3": 0.24, "C4": -0.16, "C6": 0.66, "O7": -1.31, "C8": 1.76, "F9": -0.63, "F10": -0.61, "F11": -0.64, "C12": 1.7, "F13": -0.64, "F14": -0.62, "F15": -0.65}, "work_function_eV": {"clean": 4.58, "with_it": 4.98}, "d_band_centre_of_the_bonded_atoms_when_clean_eV": -3.3, "largest_move_of_a_slab_atom_Å": 0.49, "wavenumbers_cm-1": "1316i 35 41 53 59 65 70 101 112 127 138 169 177 185 223 260 293 305 346 365 431 444 482 496 509 541 579 597 650 677 695 799 812 835 892 931 975 1010 1048 1067 1077 1097 1117 1177 1203 1342 1456 3017"}}, "notes": ["Whatever has over nine atoms other than H is in a wider cell than the rest. Each energy is taken against its own cell's clean slab."], "run_times": ["a search for a fragment's poses with the learned potential PET-MAD (111 atoms): 1,250 s on 16 vCPUs (Intel Xeon).", "a search for a step's saddles with the learned potential PET-MAD, 2 runs (112 atoms): 2,830 to 4,317 s each on 16 vCPUs (AMD EPYC, Intel Xeon).", "rev-vdW-DF2 search for a saddle and its ends in our DFT code, with the learned potential PET-MAD choosing the steps, 3 runs (112 atoms): 1,984 to 4,379 s each on 16 vCPUs (Intel Xeon).", "rev-vdW-DF2 relaxation of a slab in our DFT code (96 atoms): 142 s on 16 vCPUs (Intel Xeon).", "rev-vdW-DF2 single point on a slab in our DFT code, with a search for lower electronic states, 3 runs (96 to 112 atoms): 40 to 200 s each on 16 vCPUs (AMD EPYC, Intel Xeon).", "r²SCAN+rVV10 single point on a slab in our DFT code, with a search for lower electronic states, 2 runs (96 to 112 atoms): 136 to 149 s each on 16 vCPUs (AMD EPYC, Intel Xeon).", "optB88-vdW single point on a slab in our DFT code, with a search for lower electronic states, 2 runs (96 to 112 atoms): 31 to 67 s each on 16 vCPUs (AMD EPYC, Intel Xeon).", "RPBE single point on a slab in our DFT code, with a search for lower electronic states, 2 runs (96 to 112 atoms): 27 to 31 s each on 16 vCPUs (AMD EPYC).", "searches for saddles and their ends with a learned potential, and not DFT (112 atoms): 15 s on one shared H100.", "rev-vdW-DF2 force constants of an adsorbate by finite differences in our DFT code, 3 runs (112 atoms): 774 to 3,678 s each on 16 vCPUs (AMD EPYC, Intel Xeon)."]}